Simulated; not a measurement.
{"formula": "C14H14Cl2CuN2", "space_group": "P-1", "property": "band gap", "method": {"name": "HSE06, without phonons or spin–orbit coupling", "program": "dft", "known_error": "In our tests on 44 magnetic insulators of 3d metals, HSE06 missed the measured gap, mostly an edge of absorption, by 0.7 eV on average, and was usually too wide."}, "notes": ["Whether the gap is direct is judged in the zone of the magnetic cell, which is twice as large as the crystal's primitive cell and folds its bands.", "The remaining notes are on the crystal's structure and ground state.", "r²SCAN binds monovalent Cu in halides too weakly against divalent Cu and the metal, by 0.3 to 0.5 eV for each Cu atom in our tests against measurement. So it makes the real CuCl, CuBr and CuI unstable, and halides with less Cu too stable.", "r²SCAN+rVV10 can choose the wrong magnetic order, or give one to a crystal that really has none."], "structure": {"cell": {"a": 8.077, "b": 9.547, "c": 9.757, "alpha": 66.47, "beta": 88.61, "gamma": 81.31}, "sites": [["N", "2i", 0.0369, 0.2935, 0.2651], ["N", "2i", 0.201, 0.0125, 0.3553], ["H", "2i", -0.0068, 0.6603, 0.3988], ["H", "2i", 0.0747, 0.8021, 0.0179], ["H", "2i", 0.1791, 0.0773, 0.6791], ["H", "2i", 0.159, -0.0016, 0.0538], ["H", "2i", 0.1829, 0.7875, 0.7577], ["H", "2i", 0.1996, 0.5264, 0.134], ["H", "2i", 0.2887, 0.59, 0.7268], ["H", "2i", 0.3023, 0.6326, 0.4469], ["H", "2i", 0.307, 0.0279, 0.9115], ["H", "2i", 0.3543, 0.0529, 0.0736], ["H", "2i", 0.4256, 0.8654, 0.4203], ["H", "2i", 0.4849, 0.2178, 0.7892], ["H", "2i", 0.4751, 0.7499, 0.05], ["H", "2i", 0.4778, 0.5973, 0.2304], ["Cu", "2i", 0.2769, 0.2065, 0.3334], ["C", "2i", 0.0052, 0.2844, 0.9268], ["C", "2i", 0.0362, 0.5503, 0.7913], ["C", "2i", 0.0344, 0.0299, 0.3263], ["C", "2i", 0.0447, 0.0948, 0.6585], ["C", "2i", 0.0504, 0.8127, 0.7249], ["C", "2i", 0.0519, 0.7595, 0.3854], ["C", "2i", 0.0663, 0.5613, 0.1386], ["C", "2i", 0.1768, 0.2373, 0.9228], ["C", "2i", 0.2082, 0.5046, 0.784], ["C", "2i", 0.2227, 0.7436, 0.4136], ["C", "2i", 0.2521, 0.0703, 0.9942], ["C", "2i", 0.2795, 0.3499, 0.8486], ["C", "2i", 0.293, 0.8733, 0.3984], ["C", "2i", 0.4633, 0.3034, 0.8384], ["Cl", "2i", 0.3249, 0.3563, 0.4467], ["Cl", "2i", 0.4652, 0.8547, 0.7311]], "relaxed_in": "r²SCAN+rVV10", "starting_structure": "a measured one from the Crystallography Open Database"}, "values": {"band_gap_eV": 2.41, "gap_type": "indirect, but nearly direct", "least_direct_gap_eV": 2.42, "sizes_of_the_largest_moments_within_atomic_spheres_μB": {"Cu": 0.67}}, "ground_state": {"method": "r²SCAN+rVV10", "program": "dft", "energy_above_hull_meV_per_atom": 206, "band_gap_eV": 1.24, "magnetic_order": "antiferromagnetic"}, "run_times": {"this_property": ["HSE06 single point with band energies (132 atoms, 4 k-points, bands at 6 k-points, spin-polarised): 3.3 min on 32 vCPUs (Intel Xeon)."]}}